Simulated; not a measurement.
{"formula": "MnNiAu", "space_group": "Cmcm", "property": "plasma frequency and Fermi velocity", "method": {"name": "r²SCAN", "program": "The DFT code and BoltzTraP2 26.3.1", "known_error": "In our tests on 28 metals, its plasma frequencies missed the measured ones by 13% in the median and were mostly too high, most of all in the magnets Fe and FeSn, at 1.7 and 2.6 times the measured."}, "notes": ["BoltzTraP2 interpolated the bands from 540 irreducible k-points. The sums over the Fermi surface are at 300 K, without spin–orbit coupling. The plasma frequency is Drude's, unscreened. All electrons are taken to have one mean free path λ, which isn't calculated. Correlations that make electrons heavier are left out.", "These are the figures of the magnetic order that is given, and can change much with that order.", "The remaining notes are on the crystal's structure and ground state.", "r²SCAN can give a metal moments that are too large, or that the real one lacks, and can choose the wrong order.", "r²SCAN's large moments on Mn made several metals' volumes over 5% too large in our tests."], "values": {"plasma_frequency_eV": 4.07, "rms_fermi_velocity_1e5_m_per_s": 4.87, "resistivity_times_mean_free_path_1e-16_ohm_m2": 15.0, "lowest_plasma_frequency_eV": 3.75, "highest_plasma_frequency_eV": 4.37, "resistivity_times_mean_free_path_along_best_axis_1e-16_ohm_m2": 13.4, "resistivity_times_mean_free_path_along_worst_axis_1e-16_ohm_m2": 17.3}, "structure": {"cell": {"a": 3.82, "b": 11.363, "c": 3.907}, "sites": [["Mn", "4c", 0, 0.1013, 0.25], ["Ni", "4c", 0, 0.7486, 0.25], ["Au", "4c", 0, 0.4094, 0.25]], "relaxed_in": "r²SCAN", "starting_structure": "a calculated one from the Alexandria database"}, "ground_state": {"method": "r²SCAN", "program": "dft", "energy_above_hull_meV_per_atom": 68, "magnetic_order": "antiferromagnetic"}, "notes_on_the_results": {"notes": ["The plasma frequency is 4.37 eV along c, 4.07 along a and 3.75 along b, with a root mean square of 4.07. On their own k-mesh, these sums have 0.38 states per eV and atom at the Fermi level.", "The resistivity times λ is 13.4 × 10⁻¹⁶ Ω m² along c, 14.9 along a and 17.3 along b, with a harmonic mean of 15.0."]}, "run_times": {"this_property": ["r²SCAN single point with band energies, 6 runs (12 atoms, 486 k-points, spin-polarised): from 33 s (bands at 90 k-points) to 52 s (bands at 320 k-points) on 16 vCPUs (AMD EPYC), summing to 4.2 min.", "BoltzTraP2, band interpolation and Boltzmann transport, 3 runs (12 atoms, 16 bands): from 8 s (90 irreducible k-points) to 11 s (540 irreducible k-points) on 4 vCPUs (AMD EPYC), summing to 29 s.", "Together these used 68 vCPU-minutes."]}}